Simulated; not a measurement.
{"formula": "Ce2O2IBr", "space_group": "P4mm", "property": "magnetic ground state among collinear orders", "method": {"name": "r²SCAN+U (U = 1 eV on Ce)", "program": "dft", "known_error": "On oxides and halides of Ce and uranium we have tested it on only two measured magnets, which are too few to give its error."}, "notes": ["The moments are spins alone, and a site's is that within a sphere whose radius is about 0.4 of its atom's shortest bond.", "A label such as Ce1 counts that element's sites, in the structure's order.", "The values with spin–orbit coupling rest on a further run, with no atom moved and the spins started along c. All the others leave it out. A small change in Ce's spin doesn't show that the coupling matters little.", "In our tests on UO₂, CeO₂ and CeF₃, the gap in r²SCAN+U was about 1 to 3 eV too narrow (against the measured gaps in Chen and Kaltsoyannis, J. Phys. Chem. C 126, 11426, 2022; Lukens et al., Chemical Science, 2023; and Itoh et al., Journal of Luminescence, 2009)."], "caution": "Some of these results are doubtful; see the notes after them.", "structure": {"cell": {"a": 4.09, "c": 8.877}, "sites": [["Ce", "1a", 0, 0, 0], ["Ce", "1b", 0.5, 0.5, 0.2677], ["O", "2c", 0.5, 0, 0.135], ["I", "1a", 0, 0, 0.4824], ["Br", "1b", 0.5, 0.5, 0.823]], "relaxed_in": "r²SCAN+U (U = 1 eV on Ce)", "starting_structure": "a calculated one from the Open Quantum Materials Database"}, "values": {"magnetic_order": "ferromagnetic", "kind_of_order_is_decided_in_this_method": false, "net_moment_μB_per_formula_unit": 2.0, "magnetisation_T": 0.16, "site_moments_μB": {"Ce1": 0.94, "Ce2": 0.94}, "with_spin_orbit": {"sizes_of_spin_moments_μB": {"Ce": 0.93}, "net_spin_moment_μB_per_formula_unit": 1.98}, "without_it_on_the_same_k_points": {"sizes_of_spin_moments_μB": {"Ce": 0.94}, "net_spin_moment_μB_per_formula_unit": 2.0}, "list_of_orders": [{"order": "spins opposed in none of the Ce1–Ce2 pairs at 3.74 Å, none of the Ce1–Ce1 pairs at 4.08 Å and all of the Ce1–Ce2 pairs at 7.11 Å", "energy_meV_per_magnetic_atom": 0.0}, {"order": "parallel spins", "energy_meV_per_magnetic_atom": 0}, {"order": "spins opposed in half of the Ce1–Ce2 pairs at 3.74 Å, all of the Ce1–Ce1 pairs at 4.08 Å and half of the Ce1–Ce2 pairs at 7.11 Å", "energy_meV_per_magnetic_atom": 0.3}, {"order": "spins opposed in all of the Ce1–Ce2 pairs at 3.74 Å, none of the Ce1–Ce1 pairs at 4.08 Å and none of the Ce1–Ce2 pairs at 7.11 Å", "energy_meV_per_magnetic_atom": 0.7}]}, "ground_state": {"method": "r²SCAN+U", "program": "dft", "energy_above_hull_meV_per_atom": 5}, "notes_on_the_results": {"notes": ["By their coarse meshes of k-points, the list's energies can be several meV off.", "The lowest orders that were compared lie within 1 meV per magnetic atom of each other, so in this method the crystal would order only below about 10 K, if at all, unless other pairs of spins couple more strongly.", "The crystal's relaxation moved far from the starting structure.", "The magnetic order is undecided, since the lowest states are too close to rank with confidence. One of them has opposed spins and no net moment, and the values are for another.", "This is the lowest state found from 15 collinear starts. The list's distances and energies, per Ce, are from rougher runs with fewer k-points, on the structure relaxed from parallel spins. With the full k-points, and relaxed only where that promised a gain, the best other state lies within 0.1 meV per Ce of it. In the rougher runs, an opposed order at +0.5 meV per Ce has a gap in r²SCAN+U that is 0.24 eV wider than parallel spins'. The list leaves out further states, from +0.4 up.", "An order of the f orbitals strains the crystal by up to 0.3% and shifts atoms by up to 0.02 Å, which is averaged out in the structure that is given.", "The electrons with a U may settle in several states, and this is the lowest that a search found in this cell. The orbitals with a U have less symmetry than the starting structure, and the atoms were free to follow. The moment on Ce is the spin alone, without the orbital moment, which opposes the spin and is usually larger. A run that starts from free atoms' orbitals, with high parallel spins, ends instead in a metal. That lies 160 meV per atom above the lowest state that a search of the orbitals finds, with both on a starting guess that a learned potential had relaxed and DFT hadn't."]}}